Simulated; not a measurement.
{"formula": "BaHfN2", "space_group": "P4/nmm", "property": "point defect", "of": {"defect": "N vacancy", "site": ["N", "2c", 0.25, 0.25, 0.679]}, "method": {"name": "HSE06 supercell at one k-point, with the atoms held where r²SCAN left them after a search in PBEsol, and corrected for its size", "program": "VASP 6.6.1, with our DFT code for the band gap and the permittivities, and pydefect 0.10.1 for the correction", "known_error": "Seven anion vacancies' levels were 0.5 eV from measured ones on average."}, "notes": ["A shallow level's depth isn't the hybrid's own, since the model takes its mass and permittivity from the study in r²SCAN.", "The remaining notes are on the crystal's structure and ground state.", "The gap in r²SCAN is typically 20 to 30% too narrow, by our tests."], "caution": "Some of these results are doubtful; see the notes after them.", "structure": {"origin_choice": 2, "cell": {"a": 4.132, "c": 8.394}, "sites": [["Ba", "2c", 0.25, 0.25, 0.3486], ["Hf", "2c", 0.25, 0.25, 0.9145], ["N", "2a", 0.75, 0.25, 0], ["N", "2c", 0.25, 0.25, 0.679]], "relaxed_in": "r²SCAN", "starting_structure": "a calculated one from the Materials Project"}, "values": {"host_band_gap_eV": 2.29, "stable_charges": [2, 1, 0], "further_charges_may_be_stable": true, "transition_levels": [{"charges": "+2/+1", "above_valence_band_eV": 0.95, "below_conduction_band_eV": 1.34}, {"charges": "+1/0", "above_valence_band_eV": 2.29, "below_conduction_band_eV": 0.0, "kind": "shallow donor"}]}, "ground_state": {"method": "r²SCAN", "program": "our DFT code", "energy_above_hull_meV_per_atom": 0, "magnetic_order": "none"}, "notes_on_the_results": {"notes": ["Charges from +3 to +1 were calculated, in a supercell of 64 atoms whose images lie 11.7 Å apart. There, at one mean-value k-point, away from Γ, VASP relaxed six defect structures with PBEsol, and then, with r²SCAN, the best at each charge that the defect held. A relaxation stops, often at its first step in the second functional, once it is predicted to gain under 4 meV more in the first or 8 meV in the second, and that gain is counted. One that runs out of steps may have up to 50 meV left. The size correction (after Kumagai and Oba) uses a static permittivity of 20 to 31 by axis. Of two sites it is on the one that is lowest at a charge of +3, by 1.13 eV in PBEsol. Its other charges were started only there, and on another site its levels may differ.", "VASP then ran HSE06 on three of the defect's structures and on the perfect cell, with the atoms held. Those are the states that were stable in r²SCAN or might become so, and the hybrid hasn't tested any other charge. The valence-band top is the perfect cell's highest level, moved by r²SCAN's step from its k-point to the true top, and the gap of 2.3 eV is HSE06's by our DFT code. These values leave out spin–orbit coupling, which narrows the ground state's gap by 0.07 eV.", "As the Fermi level rises through the gap, the defect's charge goes from +2 to +1, then 0. (+2/+1) lies 0.95 eV above the valence-band top and 1.34 eV below the conduction-band bottom. (+1/0) is shallow: no supercell had that charge, and a hydrogen-like model with a calculated band mass of 0.33 free-electron masses binds it by under 0.01 eV. No negative state was found to be stable in the gap.", "Counting from the valence-band top, the study from r²SCAN's energies, in the same gap, has (+2/+1) at 1.05 eV; (+1/0) shallow, under 0.01 eV from the conduction-band bottom by a hydrogen-like model.", "At a charge of +2, with one unpaired electron and 66% of the atoms' spin on one Hf, its nearest Hf (at first 1.98 Å away) moves about 0.15 Å outwards. At a charge of +1, its nearest Hf (at first 1.98 Å away) moves about 0.1 Å outwards.", "No run was made at a charge of 0, so a deeper state there isn't ruled out. No run was made at a negative charge, since the search stops where PBEsol shows no level of the defect's own for more electrons, so such a state isn't ruled out."]}, "run_times": {"this_property": ["Our DFT code, r²SCAN single point (8 atoms, 64 k-points): 10 s on 4 vCPUs (Intel Xeon Platinum 8488C).", "Our DFT code, HSE06 single point with band energies (8 atoms, 64 k-points, bands at 1 k-point): 25 s on 16 vCPUs (AMD EPYC).", "Our DFT code, r²SCAN single point with band energies (8 atoms, 128 k-points, bands at 4 k-points): 8 s on 4 vCPUs (AMD EPYC).", "Our DFT code, r²SCAN DFPT Γ-point phonons, permittivity and Born charges with their ground state (8 atoms, 100 k-points, further k-points of its own for the field's response): 25 s on 16 vCPUs (AMD EPYC).", "pydefect, finite-size charge corrections, 12 runs: 2 to 4 s each on 4 vCPUs, summing to 27 s.", "Its runs, timed or not, include those on the perfect crystal, and the semilocal search for the defect's structures."]}}